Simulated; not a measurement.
{"formula": "PtIn5", "space_group": "P2_1/m", "property": "relaxed structure and formation energy", "method": {"name": "r²SCAN", "program": "dft", "known_error": "On alloys and other crystals with few anions or none in our tests, it missed measured formation enthalpies by 0.05 eV per atom and volumes by 1.5% on average. Its competing phases and elements may have used any of our builds. Put on one zero, their energies agreed within 0.13 meV per atom in nine of ten, but about one magnetic run in fifty ended in another state."}, "notes": ["The values with spin–orbit coupling rest on a further run, with no atom moved. All the others leave it out.", "The hull is built from a list of measured and predicted phases of these elements, in the same method. Most of those were relaxed by a learned potential and then loosely by DFT, which in a few left the potential's cell as it was.", "In our tests the cohesive energies of 22 transition metals missed by 0.4 eV per atom on average, and a compound carries its elements' errors in proportion.", "The states at the Fermi level are averaged over about 0.1 eV.", "A label such as In1 counts that element's sites, in the structure's order.", "The formation energy is relative to fcc Pt and tetragonal In."], "values": {"formation_energy_eV_per_atom": -0.256, "energy_above_hull_meV_per_atom": 55, "cohesive_energy_eV_per_atom": 3.2, "band_gap_eV": 0.0, "states_at_fermi_level_per_eV_per_atom": 0.39, "unenhanced_sommerfeld_coefficient_mJ_per_K2_per_mol_of_atoms": 0.91, "density_g_per_cm3": 9.05, "volume_Å3_per_atom": 23.51, "magnetic_order": "none", "formation_energy_with_spin_orbit_eV_per_atom": -0.246, "band_gap_with_spin_orbit_eV": 0.0, "states_at_fermi_level_with_spin_orbit_per_eV_per_atom": 0.38, "dimensions_of_bonding": 3, "is_polar": false, "nearest_neighbours_Å": {"Pt–In": 2.8, "In–In": 2.96}, "neighbours": {"Pt": "9 In at 2.80 to 2.89 Å", "In1": "8 In at 2.96 to 3.39 Å [distorted hexagonal bipyramid]", "In2": "1 Pt at 2.89 Å and 9 In at 2.96 to 3.49 Å", "In3": "2 Pt at 2.84 and 2.89 Å (95° apart) and 9 In at 3.24 to 3.50 Å", "In4": "3 Pt (1 at 2.80, 1 at 2.86 and 1 at 2.87 Å) and 9 In at 3.01 to 3.50 Å"}, "lowest_mixture_of_other_formulas": [{"formula": "PtIn4", "space_group": "R-3m", "share_of_atoms": 0.833, "formation_energy_eV_per_atom": -0.373, "structure_is_from": "our own calculations"}, {"formula": "In", "share_of_atoms": 0.167}], "energy_above_that_mixture_meV_per_atom": 55}, "structure": {"cell": {"a": 4.218, "b": 8.474, "c": 7.925, "beta": 94.98}, "sites": [["Pt", "2e", 0.268, 0.25, 0.5045], ["In", "2a", 0, 0, 0], ["In", "2e", 0.4023, 0.25, 0.8678], ["In", "2e", 0.7204, 0.25, 0.2587], ["In", "4f", 0.2137, 0.5541, 0.3681]], "relaxed_in": "r²SCAN", "before_relaxation": {"source": "a calculated one from the Alexandria database", "space_group": "P2_1/m", "cell": {"a": 4.256, "b": 8.516, "c": 8.263, "beta": 101.82}, "sites": [["Pt", "2e", 0.2642, 0.25, 0.5188], ["In", "2a", 0, 0, 0], ["In", "2e", 0.4252, 0.25, 0.8727], ["In", "2e", 0.6605, 0.25, 0.2682], ["In", "4f", 0.193, 0.5514, 0.3668]]}}, "notes_on_the_results": {"notes": ["DFT reaches this structure both by itself and after a learned potential has taken the relaxation's first steps. No distortion of lower symmetry was looked for, except any that an order of spins or orbitals brings, so the crystal may be unstable against one.", "Another structure of this formula, one from Alexandria in space group I4/mcm, lies 16 meV per atom below the crystal. That structure has a formation energy of −0.271 eV per atom and 23.1 Å³ per atom, and is listed with 12 atoms in its primitive cell. On its own mesh of k-points, that structure's gap is zero in r²SCAN.", "No moments survive from a start with parallel spins."]}, "run_times": {"relaxation_and_ground_state": ["The learned potential PET-MAD, first guess at the structure, which DFT may not use (12 atoms): 19 s on 4 vCPUs (AMD EPYC).", "r²SCAN single point, 3 runs (12 atoms): from 21 s (112 k-points, light settings) to 29 s (45 k-points, spin-polarised) on 4 vCPUs (Intel Xeon), summing to 73 s.", "r²SCAN single point, 2 runs (12 atoms): 13 s (112 k-points, spin-polarised, light settings) and 22 s (320 k-points) on 16 vCPUs (Intel Xeon).", "r²SCAN relaxation, 4 runs (12 atoms): from 10 s (56 k-points, 7 steps) to 41 s (320 k-points, 7 steps) on 16 vCPUs (Intel Xeon), summing to 86 s.", "r²SCAN single point with band energies (12 atoms, 160 k-points, bands at 266 k-points): 26 s on 16 vCPUs (Intel Xeon).", "r²SCAN single point with density of states (12 atoms, 72 k-points, 576-point k-mesh for the density of states): 16 s on 16 vCPUs (Intel Xeon).", "r²SCAN+SOC single point with density of states (12 atoms, 72 k-points, 576-point k-mesh for the density of states): 70 s on 16 vCPUs (Intel Xeon).", "Together these used 68 vCPU-minutes."]}}